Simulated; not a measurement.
{"formula": "In3SbS6", "space_group": "P2_1/m", "property": "lattice thermal conductivity", "of": {"temperature_K": 300}, "method": {"name": "harmonic phonons by finite displacements in r²SCAN+rVV10", "program": "Our DFT code for the forces and phonopy 4.13 for the interpolation, with our own scripts for the force constants and sums", "known_error": "In our tests of r²SCAN, 11 of 136 crystals with a measured structure had an imaginary mode, and in 7 crystals whose lowest mode was at 20i to 73i cm⁻¹, VASP's lay within 9 cm⁻¹ of it."}, "notes": ["Wavevectors q are in the reciprocal axes of the conventional cell.", "The values leave out spin–orbit coupling.", "The remaining notes are on the crystal's structure and ground state.", "The gap in r²SCAN+rVV10 is typically 20 to 30% too narrow, by our tests."], "caution": "Some of these results are doubtful; see the notes after them.", "values": {"conductivity_W_per_m_K": null}, "structure": {"cell": {"a": 10.661, "b": 3.86, "c": 12.474, "beta": 116.49}, "sites": [["In", "2e", 0.0292, 0.25, 0.1329], ["In", "2e", 0.2212, 0.25, 0.7125], ["In", "2e", 0.6216, 0.25, 0.4696], ["Sb", "2e", 0.4109, 0.25, 0.0915], ["S", "2e", 0.0138, 0.25, 0.7531], ["S", "2e", 0.3505, 0.25, 0.3913], ["S", "2e", 0.475, 0.25, 0.7447], ["S", "2e", 0.6463, 0.25, 0.0896], ["S", "2e", 0.8345, 0.25, 0.4341], ["S", "2e", 0.8371, 0.25, 0.9185]], "relaxed_in": "r²SCAN+rVV10", "starting_structure": "a calculated one from the Alexandria database"}, "ground_state": {"method": "r²SCAN+rVV10", "program": "our DFT code", "energy_above_hull_meV_per_atom": 32, "magnetic_order": "none"}, "notes_on_the_results": {"notes": ["No conductivity was calculated, since the Boltzmann equation needs every phonon to be real.", "There are imaginary modes at 4 of the 8 wavevectors that were calculated. The lowest calculated mode is 31i cm⁻¹ at q = (1/2, 0, 0). It has 72% of its kinetic energy on Sb and 19% on In, and moves the atoms mostly along b. Sb moves furthest. So the crystal would distort at 0 K, unless zero-point motion prevents it. Heat can make such a structure stable, which harmonic phonons can't show."]}, "run_times": {"this_property": ["Our DFT code, r²SCAN+rVV10 single point, 161 runs: from 13 s (20 atoms, 96 k-points) to 90 s (40 atoms, 48 k-points) on 16 vCPUs (AMD EPYC), summing to 1.9 h.", "Our DFT code, r²SCAN DFPT permittivity and Born charges with their ground state (20 atoms, 40 k-points, further k-points of its own for the field's response): 5.0 min on 4 vCPUs (Intel Xeon 6975P-C).", "phonopy, phonon spectrum and thermal properties from given force constants (20 atoms): 7 s on 4 vCPUs (AMD EPYC).", "phonopy, phonon density of states from given force constants (20 atoms): 3 s on 4 vCPUs (AMD EPYC).", "Together these used 31 vCPU-hours."]}}